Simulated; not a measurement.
{"material": "amorphous SiO₂/largely crystalline HfO₂ with an oxide layer of 75% La and 25% P", "family": "dipole layers between amorphous silica and largely crystalline hafnia", "design": {"dopant": "La", "codopant": "P", "share": 25}, "added_cations_1e14_per_cm2": {"La": 5.44, "P": 1.81}, "method": "Learned potentials made this structure. NEP89 quenched the two films, and PET-MAD relaxed them, and then, with every mass set to 25 u, melted the middle of the stack at 5000 K, held it at 3200 K for 4.5 ps, cooled it to 1400 K in 9 ps and then to 100 K, and relaxed it. r²SCAN at 500 eV (PAW, Γ point, dipole correction) then relaxed it for up to 12 steps, towards 0.12 eV/Å. Atoms tagged 0 stayed where the potentials put them, and those tagged 2 moved as one body. The undoped stacks' and crystalline oxides' values were calculated beforehand in the DFT code, with the same PAW files. A threshold shift is the vacuum step of a blank, which is the same stack with a layer of HfO₂, less this stack's. In trials with P alone, no chain of bonds joined the silica to the hafnia in 3 of 16 cells. The shift of such a cell is that of two separate faces with the oxide between them, and not of a bonded gate stack.", "check_against_measurements": "This method missed its check: for six elements, differences between mean shifts were 0.32 V off, where 0.25 was allowed and predicting no change gives 0.44. That supports a large change's direction, and not its size. The other quantities are unchecked. No measured shift was compared for P.", "limits": "There is no silicon channel, gate metal or fixed charge, and the layer was put at the interface by hand. The potentials have no explicit long-range electrostatics. PET-MAD's energies favour large dipoles more than r²SCAN's do, so it probably exaggerates differences between layers. The slab's free faces can set its gap. The melt's height is fixed by an assumed volume for each oxide, which the added thickness mostly repeats.", "note": "This is one small glass. Its step scatters from glass to glass by 0.6 to 1.2 V, depending on the layer, so only the mean of many is a prediction. A state's shares are as the DFT code divides it among the atoms, and another division would give other shares.", "zero_of_the_shifts": "The blank only adds HfO₂ to HfO₂, which should shift nothing, yet its vacuum step lies 0.26 ± 0.05 V from that of the stack with no layer, for an unknown cause. So the zero of these shifts is unsure by about that much, and those from the blank were mostly more negative than the measured ones.", "threshold_shift_of_all_cells_V": {"mean": -0.515, "standard_error": 0.074, "cells": 128, "mean_from_the_stack_with_no_layer": -0.25}, "r2SCAN": {"vacuum_step_hafnia_less_silica_eV": -1.962, "slab_gap_eV": 3.462, "highest_filled_state_shares": {"O": 0.94, "Si": 0.04, "Hf": 0.0, "La": 0.01, "P": 0.0}, "lowest_empty_state_shares": {"O": 0.4, "Si": 0.0, "Hf": 0.6, "La": 0.0, "P": 0.0}, "threshold_shift_V": 0.964, "largest_force_left_eV_per_angstrom": 0.111, "dopants": {"La": {"effective_coordination_number": 4.4, "oxygen_bond_angstrom": 2.352, "share_of_its_oxygens_on_Si": 0.36, "share_of_its_oxygens_on_Hf": 0.41}, "P": {"effective_coordination_number": 3.94, "oxygen_bond_angstrom": 1.542, "share_of_its_oxygens_on_Si": 0.0, "share_of_its_oxygens_on_Hf": 0.5}}, "Si_O_Si_bridges": 44, "oxygens_on_one_Si": 8, "O_O_bonds": 0}, "structure_from_the_learned_potentials": {"cell_angstrom": [10.5, 10.5, 30.0], "elements": "O O Si Si Si Si O Si O O O Si O O O O O O O O Si Si Si Si O O O O O O O Si O O O O O O Si O Si O O O Si Si Si Si O O Si Si Si O O O Si O O O O O O Si Si Si O O O O O O Hf O O O Hf O Hf O O Hf Hf O Hf O O O O Hf O Hf Hf O O O O O O O O O O O O O O O O Hf O O Hf Hf O Hf O O O O Hf Hf Hf O Hf Hf Hf Hf O O O O O O Hf O O O O Hf Hf O O Hf O La O O O O O O O O O La O La P O La La La P O O", "tags": "0100001111100111010100100100001000100110110110111110111110110001001100001121112222212221222111221122212121111112122221121212122112112221121121211111111111111111111111", "positions_angstrom": [[1.488, 1.186, 7.052], [3.497, 1.48, 9.943], [5.208, 3.607, 6.396], [2.001, 6.512, 8.617], [0.108, 1.765, 7.747], [2.524, 10.424, 6.826], [9.33, 2.587, 11.216], [4.91, 8.378, 13.961], [3.304, 3.352, 11.821], [3.419, 0.658, 12.413], [6.337, 8.329, 13.215], [10.142, 4.735, 8.047], [2.964, 9.984, 8.345], [9.53, 0.146, 10.494], [4.47, 9.649, 10.466], [4.662, 9.703, 14.903], [0.076, 7.246, 5.253], [7.86, 0.035, 13.142], [6.92, 10.474, 6.265], [3.728, 8.569, 12.818], [5.449, 0.636, 6.599], [6.545, 5.991, 6.538], [4.132, 4.828, 11.607], [3.738, 6.014, 6.261], [5.057, 3.62, 8.013], [6.607, 3.856, 10.084], [7.717, 6.801, 5.782], [5.443, 2.107, 5.919], [2.614, 6.814, 5.429], [1.752, 9.341, 5.895], [2.046, 7.152, 10.078], [5.653, 4.68, 9.076], [9.348, 0.839, 7.238], [1.266, 7.563, 7.621], [10.443, 6.417, 14.599], [9.539, 5.99, 7.226], [3.376, 6.123, 7.846], [1.874, 9.462, 11.141], [9.448, 4.212, 11.072], [9.103, 8.836, 6.368], [3.396, 9.649, 11.701], [0.462, 1.844, 9.279], [10.342, 3.314, 7.266], [10.13, 8.288, 9.987], [6.732, 3.788, 11.723], [9.23, 7.217, 6.182], [2.862, 1.849, 11.392], [7.723, 9.035, 12.71], [4.42, 5.163, 10.041], [9.299, 4.543, 9.46], [10.372, 1.495, 10.727], [4.172, 0.146, 9.224], [1.002, 8.103, 10.87], [8.134, 4.641, 11.998], [0.259, 4.707, 11.825], [0.726, 7.513, 12.36], [10.458, 7.866, 13.774], [7.96, 9.428, 8.462], [1.241, 1.663, 11.624], [7.766, 8.811, 11.068], [6.523, 4.466, 5.97], [3.907, 4.44, 5.833], [3.986, 0.092, 6.079], [8.802, 9.297, 9.939], [1.427, 7.761, 6.004], [8.323, 10.082, 7.036], [5.569, 4.775, 12.351], [3.18, 5.858, 12.325], [5.176, 6.732, 6.071], [1.083, 5.178, 8.657], [6.45, 5.825, 8.189], [5.37, 0.556, 8.218], [7.522, 1.842, 20.546], [8.802, 8.863, 17.658], [7.495, 4.282, 22.925], [2.264, 8.226, 20.819], [5.648, 9.739, 19.401], [9.18, 5.662, 21.044], [7.496, 8.063, 24.304], [0.5, 6.817, 22.722], [3.995, 4.288, 22.934], [5.746, 5.399, 23.208], [3.993, 8.066, 24.31], [9.065, 8.233, 20.59], [5.746, 0.155, 23.217], [0.495, 4.287, 22.934], [9.245, 1.517, 24.697], [2.396, 3.021, 20.487], [2.244, 1.522, 24.704], [3.995, 2.818, 24.328], [5.745, 1.519, 24.694], [0.48, 7.158, 20.663], [7.493, 6.906, 20.69], [3.043, 3.278, 17.793], [2.245, 9.214, 24.741], [2.245, 3.967, 24.747], [0.526, 8.517, 19.054], [0.54, 0.552, 19.07], [9.242, 3.963, 24.746], [0.498, 9.541, 22.924], [3.988, 1.569, 22.741], [3.219, 4.255, 15.44], [2.244, 6.772, 24.688], [4.011, 8.382, 19.091], [7.494, 1.565, 22.739], [7.613, 3.309, 15.047], [9.281, 5.145, 17.136], [5.762, 5.631, 21.068], [7.361, 5.822, 19.002], [5.872, 4.448, 19.103], [6.51, 2.369, 12.348], [3.983, 6.817, 22.724], [9.405, 9.834, 19.376], [0.497, 8.065, 24.309], [5.747, 9.21, 24.736], [2.245, 0.16, 23.222], [7.495, 9.537, 22.918], [2.126, 6.036, 17.409], [5.91, 8.206, 20.676], [3.994, 9.542, 22.924], [2.275, 9.634, 19.262], [0.495, 2.818, 24.329], [3.91, 1.733, 20.68], [9.246, 6.767, 24.676], [0.541, 1.981, 20.529], [9.245, 5.398, 23.208], [2.245, 5.404, 23.213], [3.992, 6.994, 20.633], [5.73, 0.464, 21.1], [5.748, 3.964, 24.747], [9.238, 2.945, 20.729], [2.232, 0.452, 21.051], [5.743, 6.77, 24.675], [0.497, 1.569, 22.742], [7.495, 2.816, 24.325], [2.215, 5.713, 20.946], [9.272, 0.476, 21.071], [9.244, 9.208, 24.734], [0.439, 3.388, 18.942], [9.202, 4.481, 19.065], [9.247, 0.154, 23.217], [2.436, 9.292, 17.206], [7.494, 6.811, 22.72], [2.062, 4.673, 19.008], [7.494, 0.263, 19.2], [4.106, 7.068, 16.994], [0.316, 5.906, 19.146], [4.104, 5.61, 19.118], [5.537, 2.929, 20.39], [0.765, 8.907, 14.707], [7.412, 10.077, 15.965], [4.262, 2.024, 15.957], [7.536, 3.216, 18.927], [8.915, 8.113, 13.37], [5.209, 4.202, 17.086], [1.658, 4.993, 13.538], [4.605, 7.07, 14.826], [0.1, 7.101, 16.981], [7.51, 8.812, 16.745], [4.013, 0.459, 19.095], [8.039, 5.299, 14.968], [6.592, 1.396, 14.429], [2.622, 10.439, 15.368], [3.924, 3.423, 16.509], [7.632, 7.482, 16.016], [6.278, 8.678, 17.727]]}, "structure_after_r2SCAN": {"cell_angstrom": [10.5, 10.5, 30.0], "elements": "O O Si Si Si Si O Si O O O Si O O O O O O O O Si Si Si Si O O O O O O O Si O O O O O O Si O Si O O O Si Si Si Si O O Si Si Si O O O Si O O O O O O Si Si Si O O O O O O Hf O O O Hf O Hf O O Hf Hf O Hf O O O O Hf O Hf Hf O O O O O O O O O O O O O O O O Hf O O Hf Hf O Hf O O O O Hf Hf Hf O Hf Hf Hf Hf O O O O O O Hf O O O O Hf Hf O O Hf O La O O O O O O O O O La O La P O La La La P O O", "tags": "0100001111100111010100100100001000100110110110111110111110110001001100001121112222212221222111221122212121111112122221121212122112112221121121211111111111111111111111", "positions_angstrom": [[1.488, 1.186, 7.052], [3.496, 1.468, 9.955], [5.208, 3.607, 6.396], [2.001, 6.512, 8.617], [0.108, 1.765, 7.747], [2.524, 10.424, 6.826], [9.317, 2.574, 11.207], [4.745, 8.119, 13.865], [3.31, 3.324, 11.834], [3.392, 0.613, 12.414], [6.143, 8.24, 13.07], [10.142, 4.735, 8.047], [2.964, 9.984, 8.345], [9.499, 0.114, 10.572], [4.456, 9.63, 10.462], [4.36, 9.22, 15.044], [0.076, 7.246, 5.253], [7.63, -0.041, 13.123], [6.92, 10.474, 6.265], [3.57, 8.517, 12.772], [5.449, 0.636, 6.599], [6.545, 5.991, 6.538], [4.125, 4.8, 11.608], [3.738, 6.014, 6.261], [5.057, 3.62, 8.013], [6.643, 3.865, 10.038], [7.717, 6.801, 5.782], [5.443, 2.107, 5.919], [2.614, 6.814, 5.429], [1.752, 9.341, 5.895], [2.041, 7.174, 10.065], [5.653, 4.68, 9.076], [9.348, 0.839, 7.238], [1.266, 7.563, 7.621], [10.249, 6.392, 14.431], [9.539, 5.99, 7.226], [3.376, 6.123, 7.846], [1.822, 9.493, 11.074], [9.435, 4.196, 11.034], [9.103, 8.836, 6.368], [3.342, 9.62, 11.652], [0.434, 1.797, 9.285], [10.342, 3.314, 7.266], [10.093, 8.299, 9.916], [6.728, 3.76, 11.662], [9.23, 7.217, 6.182], [2.852, 1.836, 11.397], [7.527, 8.987, 12.612], [4.422, 5.134, 10.046], [9.278, 4.53, 9.434], [10.355, 1.467, 10.737], [4.172, 0.146, 9.224], [0.961, 8.129, 10.793], [8.12, 4.624, 11.964], [0.252, 4.704, 11.745], [0.632, 7.529, 12.262], [10.273, 7.826, 13.612], [7.96, 9.428, 8.462], [1.232, 1.652, 11.629], [7.661, 8.797, 10.982], [6.523, 4.466, 5.97], [3.907, 4.44, 5.833], [3.986, 0.092, 6.079], [8.766, 9.299, 9.929], [1.427, 7.761, 6.004], [8.323, 10.082, 7.036], [5.579, 4.74, 12.335], [3.172, 5.85, 12.281], [5.176, 6.732, 6.071], [1.083, 5.178, 8.657], [6.45, 5.825, 8.189], [5.37, 0.556, 8.218], [7.223, 1.951, 20.275], [8.529, 8.942, 17.417], [7.174, 4.407, 22.653], [1.951, 8.318, 20.576], [5.34, 9.835, 19.175], [8.879, 5.782, 20.772], [7.175, 8.188, 24.032], [0.179, 6.942, 22.451], [3.674, 4.413, 22.663], [5.425, 5.524, 22.937], [3.673, 8.191, 24.038], [8.733, 8.334, 20.324], [5.425, 0.28, 22.945], [0.175, 4.412, 22.663], [8.924, 1.642, 24.425], [2.081, 3.128, 20.224], [1.924, 1.647, 24.432], [3.674, 2.943, 24.056], [5.425, 1.644, 24.423], [0.157, 7.245, 20.391], [7.175, 7.005, 20.414], [2.74, 3.251, 17.585], [1.925, 9.34, 24.469], [1.924, 4.092, 24.476], [0.21, 8.623, 18.835], [0.227, 0.65, 18.815], [8.921, 4.088, 24.474], [0.177, 9.666, 22.653], [3.667, 1.694, 22.47], [3.017, 4.019, 15.184], [1.923, 6.897, 24.416], [3.709, 8.48, 18.869], [7.173, 1.69, 22.467], [7.467, 3.398, 14.819], [8.97, 5.29, 16.878], [5.442, 5.729, 20.806], [7.04, 5.908, 18.739], [5.573, 4.514, 18.835], [6.461, 2.312, 12.189], [3.662, 6.942, 22.452], [9.093, 9.939, 19.129], [0.176, 8.19, 24.037], [5.427, 9.335, 24.464], [1.925, 0.285, 22.95], [7.175, 9.662, 22.646], [1.862, 6.033, 17.049], [5.603, 8.308, 20.449], [3.673, 9.667, 22.653], [1.966, 9.718, 19.035], [0.174, 2.942, 24.057], [3.592, 1.842, 20.399], [8.926, 6.892, 24.404], [0.231, 2.095, 20.25], [8.924, 5.523, 22.936], [1.924, 5.53, 22.941], [3.682, 7.069, 20.36], [5.405, 0.571, 20.846], [5.428, 4.089, 24.475], [8.937, 3.046, 20.465], [1.921, 0.561, 20.795], [5.423, 6.895, 24.403], [0.176, 1.694, 22.47], [7.174, 2.94, 24.053], [1.914, 5.811, 20.662], [8.96, 0.584, 20.816], [8.923, 9.333, 24.462], [0.134, 3.483, 18.652], [8.902, 4.595, 18.744], [8.926, 0.279, 22.946], [2.098, 9.269, 16.991], [7.173, 6.936, 22.449], [1.772, 4.758, 18.693], [7.184, 0.361, 18.957], [3.829, 7.261, 16.719], [0.041, 6.004, 18.861], [3.816, 5.702, 18.813], [5.238, 3.023, 20.139], [0.515, 8.883, 14.58], [7.04, 10.233, 15.902], [3.999, 1.844, 15.865], [7.247, 3.306, 18.666], [8.728, 8.042, 13.223], [4.952, 4.034, 16.889], [1.589, 5.037, 13.492], [4.568, 6.718, 14.621], [-0.131, 7.24, 16.741], [7.204, 8.905, 16.559], [3.698, 0.542, 18.844], [7.745, 5.435, 14.661], [6.448, 1.492, 14.317], [2.418, 10.39, 15.122], [3.67, 3.277, 16.338], [7.313, 7.646, 15.732], [6.023, 8.683, 17.586]]}, "run_times": ["melt and quench of 2 cells with the learned potential PET-MAD, 64 runs (166 atoms): 2,518 to 6,995 s each on 4 vCPUs (AMD EPYC, Intel Xeon).", "r²SCAN relaxation, 128 runs (166 atoms): 120 to 967 s each on 16 vCPUs (AMD EPYC, Intel Xeon).", "HSE06 single point, 4 runs (166 atoms): 465 to 1,938 s each on 16 vCPUs (AMD EPYC, Intel Xeon)."]}